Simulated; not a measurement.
{"formula": "Si(CN2)2", "space_group": "Pn-3m", "property": "band gap's change with temperature", "method": {"name": "the non-adiabatic theory of Allen, Heine and Cardona, with r²SCAN's electrons and harmonic phonons from displaced atoms in a supercell", "program": "VASP 6.6.1, with our DFT code for the Born charges and the electronic permittivity; phonopy 4.13.0 to test the phonons; and our own scripts for the force constants", "known_error": "In our tests on tetrahedral group IV, III–V and II–VI semiconductors, 12 slopes near 300 K were typically 12% off measurement, mostly too gentle, and 15 zero-point shifts 40% off (most against the values in Miglio et al., arXiv:2011.12765), mostly too large in size, but other crystals may err far more: in LiH the method missed nearly all of the gap's measured fall from 0 to 300 K."}, "notes": ["The remaining notes are on the crystal's structure and ground state.", "The gap in r²SCAN is typically 20 to 30% too narrow, by our tests."], "structure": {"origin_choice": 2, "cell": {"a": 6.641}, "sites": [["Si", "2a", 0.25, 0.25, 0.25], ["C", "4b", 0, 0, 0], ["N", "8e", 0.1043, 0.1043, 0.1043]], "relaxed_in": "r²SCAN", "starting_structure": "a calculated one from the Materials Project"}, "values": {"slope_at_300_K_meV_per_K": null, "zero_point_shift_meV": null, "shift_at_300_K_meV": null}, "ground_state": {"method": "r²SCAN", "program": "our DFT code", "energy_above_hull_meV_per_atom": 222, "band_gap_eV": 4.82, "magnetic_order": "none"}, "notes_on_the_results": {"notes": ["No shift is given. In r²SCAN it has an imaginary phonon, of 10i meV, away from Γ, so there are no harmonic vibrations to average over. That phonon's wave vector is (0.5, 0.5, 0), in the reciprocal axes of the cell that is given. Anharmonicity, which is left out, may still hold a warm crystal in this structure."]}, "run_times": {"this_property": ["Our DFT code, r²SCAN single point (14 atoms, 32 k-points): 8 s on 4 vCPUs (Intel Xeon Platinum 8375C).", "Our DFT code, r²SCAN DFPT permittivity and Born charges with their ground state (14 atoms, 32 k-points, 32-point k-mesh for the density and further k-points of its own for the field's response): 12 s on 4 vCPUs (AMD EPYC).", "The learned potential PET-OMAD, relaxation, and quasi-harmonic phonons in supercells (14-atom unit cell): 99 s on 4 vCPUs (Intel Xeon).", "The learned potential PET-MAD, relaxation, and quasi-harmonic phonons in supercells (14-atom unit cell): 1.7 min on 4 vCPUs (Intel Xeon)."]}}